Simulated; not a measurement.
{"formula": "K2PaIrO6", "space_group": "Fm-3m", "property": "altermagnetism and spin splitting", "method": {"name": "r²SCAN", "program": "dft", "known_error": "Its classing of a given order agreed with a second analysis for all 137 antiferromagnets in our tests, so it is as sure as the calculated order and structure."}, "notes": ["These values belong to the calculated collinear order, which may well not be the real one, and another order would have others.", "In the calculated order, spins are opposed in half of the Ir–Ir pairs at 5.83 Å and in all at 8.25 Å. The real crystal's pattern can be another.", "The values leave out spin–orbit coupling.", "The remaining notes are on the crystal's structure and ground state.", "Few compounds of Pa have been made, so a missing competing phase is likelier than usual.", "Without a U, r²SCAN can turn an insulating oxide or halide with moments into a metal.", "The magnetic orders were compared without spin–orbit coupling, which is strong on Ir, and can change which is lowest.", "r²SCAN can give a metal moments that are too large, or that the real one lacks, and can choose the wrong order."], "caution": "The crystal's structure or ground state is in some doubt; see the notes after the results.", "values": {"is_altermagnet": false, "largest_spin_moment_within_a_sphere_μB": 0.75}, "structure": {"cell": {"a": 8.245}, "sites": [["K", "8c", 0.25, 0.25, 0.25], ["Pa", "4a", 0, 0, 0], ["Ir", "4b", 0.5, 0.5, 0.5], ["O", "24e", 0.2624, 0, 0]], "relaxed_in": "r²SCAN", "starting_structure": "a calculated one from the Alexandria database"}, "ground_state": {"method": "r²SCAN", "program": "dft", "energy_above_hull_meV_per_atom": 14, "magnetic_order": "antiferromagnetic"}, "notes_on_the_results": {"notes": ["It isn't an altermagnet, since a translation takes one spin's atoms to the other's, which makes the two spins' bands the same at every k-point. None of the orders that were searched is one.", "The remaining notes are on the crystal's structure and ground state.", "The Ir ions lie on a symmetry axis and, by a rough count from the net moment, may have their d level partly filled. Uniform strains that split it led to no clearly lower state, but no run started from a Jahn–Teller distortion that alternates from ion to ion. So r²SCAN could have missed a gap that needs such a distortion, or an order of the orbitals or charges."]}}